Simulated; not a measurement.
{"formula": "NiRhSn", "space_group": "P4/nmm", "property": "plasma frequency and Fermi velocity", "method": {"name": "r²SCAN", "program": "The DFT code and BoltzTraP2 26.3.1", "known_error": "In our tests on 28 metals, its plasma frequencies missed the measured ones by 13% in the median and were mostly too high, most of all in the magnets Fe and FeSn, at 1.7 and 2.6 times the measured."}, "notes": ["BoltzTraP2 interpolated the bands from 216 irreducible k-points. The sums over the Fermi surface are at 300 K, without spin–orbit coupling. The plasma frequency is Drude's, unscreened. All electrons are taken to have one mean free path λ, which isn't calculated. Correlations that make electrons heavier are left out."], "structure": {"origin_choice": 2, "cell": {"a": 3.782, "c": 6.41}, "sites": [["Ni", "2a", 0.75, 0.25, 0], ["Rh", "2c", 0.25, 0.25, 0.3241], ["Sn", "2c", 0.25, 0.25, 0.7299]], "relaxed_in": "r²SCAN", "starting_structure": "a calculated one from the Alexandria database"}, "values": {"plasma_frequency_eV": 4.37, "rms_fermi_velocity_1e5_m_per_s": 3.93, "resistivity_times_mean_free_path_1e-16_ohm_m2": 11.0, "lowest_plasma_frequency_eV": 4.25, "highest_plasma_frequency_eV": 4.61, "resistivity_times_mean_free_path_along_best_axis_1e-16_ohm_m2": 8.88, "resistivity_times_mean_free_path_along_worst_axis_1e-16_ohm_m2": 12.5}, "ground_state": {"method": "r²SCAN", "program": "dft", "energy_above_hull_meV_per_atom": 128, "magnetic_order": "none"}, "notes_on_the_results": {"notes": ["The plasma frequency is 4.25 eV in the ab plane and 4.61 along c, with a root mean square of 4.37. On their own k-mesh, these sums have 0.72 states per eV and atom at the Fermi level.", "The resistivity times λ is 12.5 × 10⁻¹⁶ Ω m² in the ab plane and 8.88 along c, with a harmonic mean of 11.0."]}, "run_times": {"this_property": ["r²SCAN single point with band energies, 3 runs (6 atoms, 486 k-points): from 11 s (bands at 84 k-points) to 24 s (bands at 320 k-points) on 4 vCPUs (Intel Xeon), summing to 48 s.", "BoltzTraP2, band interpolation and Boltzmann transport, 2 runs (6 atoms, 5 bands): 4 s (84 irreducible k-points) and 5 s (216 irreducible k-points) on 4 vCPUs (AMD EPYC).", "Together these used 3.8 vCPU-minutes."]}}